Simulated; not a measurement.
{"material": "amorphous SiO₂/largely crystalline HfO₂ with an oxide layer of 75% Dy and 25% Ti", "family": "dipole layers between amorphous silica and largely crystalline hafnia", "design": {"dopant": "Dy", "codopant": "Ti", "share": 25}, "added_cations_1e14_per_cm2": {"Dy": 5.44, "Ti": 1.81}, "method": "Learned potentials made this structure. NEP89 quenched the two films, and PET-MAD relaxed them, and then, with every mass set to 25 u, melted the middle of the stack at 5000 K, held it at 3200 K for 4.5 ps, cooled it to 1400 K in 9 ps and then to 100 K, and relaxed it. r²SCAN in our DFT code at 500 eV (PAW, Γ point, dipole correction) then relaxed it for up to 12 steps, towards 0.12 eV/Å. Atoms tagged 0 stayed where the potentials put them, and those tagged 2 moved as one body. The undoped stacks' and crystalline oxides' values were calculated beforehand in our DFT code, with the same PAW files. A threshold shift is the vacuum step of a blank, which is the same stack with a layer of HfO₂, less this stack's. The learned potential is poor for open 4f shells, so it melted Y in place of Dy, and only the DFT relaxation tells the two apart. There Dy is trivalent, with its 4f electrons held in the core, so their levels are left out of the gap.", "check_against_measurements": "This method missed its check: for six elements, differences between mean shifts were 0.32 V off, where 0.25 was allowed and predicting no change gives 0.44. That supports a large change's direction, and not its size. The other quantities are unchecked. Measured with Dy alone, in other stacks: about −0.25 V from a 1 nm cap, of which an unknown share reached the interface (Van Elshocht et al., Journal of Vacuum Science and Technology B 27, 209, 2009). Measured with Ti alone, in other stacks: about +0.25 V for 1 nm of its oxide (Maeng et al., Applied Physics Letters 96, 082905, 2010).", "limits": "There is no silicon channel, gate metal or fixed charge, and the layer was put at the interface by hand. The potentials have no explicit long-range electrostatics. PET-MAD's energies favour large dipoles more than r²SCAN's do, so it probably exaggerates differences between layers. The slab's free faces can set its gap. The melt's height is fixed by an assumed volume for each oxide, which the added thickness mostly repeats.", "note": "This is one small glass. Its step scatters from glass to glass by 0.6 to 1.2 V, depending on the layer, so only the mean of many is a prediction. A state's shares are as our DFT code divides it among the atoms, and another division would give other shares.", "caution": "Some of these results are doubtful; see the notes after them.", "zero_of_the_shifts": "The blank only adds HfO₂ to HfO₂, which should shift nothing, yet its vacuum step lies 0.26 ± 0.05 V from that of the stack with no layer, for an unknown cause. So the zero of these shifts is unsure by about that much, and those from the blank were mostly more negative than the measured ones. This layer's mean shift is negative from the blank and positive from the stack with no layer, so the calculation doesn't show which way it moves a threshold.", "threshold_shift_of_all_cells_V": {"mean": -0.188, "standard_error": 0.069, "cells": 127, "mean_from_the_stack_with_no_layer": 0.077}, "left_out_of_the_mean_because": "the gap was under 0.2 eV", "r2SCAN": {"vacuum_step_hafnia_less_silica_eV": -2.52, "slab_gap_eV": 0.188, "highest_filled_state_shares": {"Si": 0.05, "O": 0.95, "Hf": 0.0, "Dy": 0.0, "Ti": 0.0}, "lowest_empty_state_shares": {"Si": 0.01, "O": 0.21, "Hf": 0.0, "Dy": 0.02, "Ti": 0.75}, "threshold_shift_V": 0.603, "largest_force_left_eV_per_angstrom": 0.075, "dopants": {"Dy": {"effective_coordination_number": 6.22, "oxygen_bond_angstrom": 2.285, "share_of_its_oxygens_on_Si": 0.5, "share_of_its_oxygens_on_Hf": 0.54}, "Ti": {"effective_coordination_number": 4.03, "oxygen_bond_angstrom": 1.853, "share_of_its_oxygens_on_Si": 0.33, "share_of_its_oxygens_on_Hf": 0.44}}, "Si_O_Si_bridges": 41, "oxygens_on_one_Si": 14, "O_O_bonds": 0}, "structure_from_the_learned_potentials": {"cell_angstrom": [10.5, 10.5, 29.0], "elements": "Si Si O O Si O Si O O O O O Si O O O Si O O O O Si O O Si O O O O O Si O O O O O O Si O O Si O O O Si O O O O O O Si O Si O O O Si O Si Si O Si Si Si Si Si O Si O Si O O O O Hf O Hf O O Hf O O Hf Hf Hf O Hf Hf O Hf O O O O O O O O Hf Hf O O O Hf Hf O Hf O O O O O Hf O O Hf Hf O O O Hf O O O O O Hf O O O Hf Hf O O O O Hf Hf Hf O O O O O O Dy O O O O Dy Ti Dy O O O O O Dy Dy Dy O Ti O", "tags": "111011001010100101001111001110011000111011100111001000000111101000000110222122221111121121111222212122212212221121122211112111211122212211212121111111111111111111111", "positions_angstrom": [[0.364, 8.593, 10.708], [1.038, 3.962, 14.774], [9.616, 7.693, 10.039], [8.092, 8.083, 7.849], [9.275, 2.538, 9.464], [7.438, 7.519, 14.449], [3.524, 4.917, 7.875], [3.116, 3.634, 6.93], [1.568, 9.241, 9.871], [4.098, 6.416, 5.383], [4.169, 3.216, 11.475], [0.769, 2.7, 5.954], [0.056, 10.452, 14.492], [2.774, 8.664, 6.353], [2.64, 6.227, 7.516], [7.989, 1.56, 9.393], [5.498, 5.743, 6.015], [8.74, 3.779, 10.431], [1.29, 6.825, 5.427], [4.812, 10.078, 5.947], [3.86, 8.485, 10.765], [4.509, 4.624, 10.721], [0.639, 7.698, 11.989], [3.432, 0.578, 10.816], [6.309, 0.128, 6.141], [5.06, 5.32, 7.522], [5.639, 7.8, 12.669], [4.168, 5.923, 11.629], [3.53, 4.655, 9.452], [6.863, 2.955, 7.584], [2.055, 2.389, 6.91], [5.39, 1.852, 9.659], [1.671, 5.696, 17.816], [10.346, 6.828, 7.768], [1.585, 2.335, 8.468], [8.13, 5.674, 8.862], [10.123, 0.723, 15.89], [6.742, 0.739, 13.263], [5.509, 1.185, 12.309], [6.619, 6.899, 5.959], [9.576, 0.738, 11.83], [10.097, 1.747, 10.668], [8.07, 5.795, 11.691], [3.594, 10.123, 8.382], [2.75, 7.057, 6.122], [0.071, 3.749, 13.457], [6.109, 4.654, 10.331], [6.247, 9.866, 14.036], [6.418, 1.572, 5.382], [9.166, 7.465, 5.527], [7.986, 0.496, 12.205], [3.431, 10.082, 6.776], [10.021, 4.987, 6.017], [7.791, 7.989, 6.242], [2.642, 0.963, 6.412], [6.151, 4.342, 5.408], [6.517, 0.387, 7.726], [4.116, 7.498, 12.071], [9.852, 9.744, 11.256], [3.149, 9.734, 9.921], [4.596, 1.692, 11.07], [9.66, 3.036, 7.937], [7.683, 5.007, 10.296], [9.029, 7.041, 8.688], [10.364, 6.546, 6.157], [6.956, 3.012, 5.951], [6.589, 1.735, 8.612], [8.534, 3.008, 5.555], [9.867, 3.431, 6.362], [10.365, 1.009, 13.229], [6.04, 8.264, 14.204], [7.341, 9.453, 5.689], [6.051, 7.6, 23.612], [8.443, 9.349, 21.605], [3.244, 0.6, 23.56], [5.565, 4.192, 18.17], [5.722, 2.35, 21.801], [9.86, 0.596, 22.09], [6.05, 0.601, 23.612], [3.194, 9.351, 21.603], [0.77, 7.675, 17.621], [10.485, 3.955, 16.055], [1.873, 7.668, 19.478], [2.899, 2.347, 19.561], [0.376, 4.138, 18.188], [7.195, 9.349, 23.189], [9.568, 5.754, 17.931], [8.204, 2.371, 19.475], [4.609, 7.6, 22.085], [4.406, 2.414, 18.21], [2.956, 9.398, 19.473], [9.62, 2.351, 17.982], [4.308, 0.944, 16.208], [5.722, 5.849, 21.8], [3.193, 2.351, 21.603], [0.802, 0.597, 23.616], [3.193, 5.853, 21.603], [6.888, 5.978, 17.625], [8.492, 4.101, 23.564], [8.302, 5.902, 19.495], [1.947, 5.847, 23.19], [6.051, 4.101, 23.614], [0.472, 9.349, 21.802], [7.24, 1.704, 14.413], [7.196, 5.849, 23.19], [1.946, 2.348, 23.19], [7.086, 4.135, 19.534], [7.196, 2.349, 23.191], [0.801, 4.098, 23.618], [3.242, 4.1, 23.558], [7.056, 7.573, 19.714], [4.378, 7.632, 19.924], [8.443, 2.351, 21.606], [5.684, 7.676, 18.298], [9.796, 9.293, 18.06], [3.243, 7.6, 23.561], [9.859, 7.598, 22.09], [4.61, 4.101, 22.086], [4.36, 0.55, 19.892], [9.614, 4.099, 19.916], [6.919, 2.361, 17.618], [2.945, 5.884, 19.472], [0.471, 5.848, 21.804], [10.237, 7.431, 15.998], [9.648, 6.266, 13.719], [9.528, 7.567, 19.975], [0.47, 2.348, 21.805], [5.642, 0.602, 18.214], [4.382, 4.258, 19.877], [1.816, 4.066, 19.707], [0.803, 7.598, 23.615], [1.948, 9.347, 23.189], [9.859, 4.098, 22.091], [1.569, 9.88, 14.626], [8.492, 7.6, 23.565], [8.492, 0.598, 23.563], [7.063, 0.676, 19.644], [8.335, 9.298, 19.47], [4.61, 0.601, 22.087], [0.308, 0.552, 18.107], [5.721, 9.351, 21.799], [9.588, 0.605, 19.871], [8.443, 5.852, 21.605], [1.764, 0.642, 19.644], [1.842, 2.383, 17.678], [1.776, 9.629, 17.638], [1.06, 7.556, 14.16], [9.704, 9.151, 14.018], [4.498, 3.991, 16.251], [8.121, 4.357, 14.614], [3.191, 7.65, 13.384], [8.574, 2.424, 15.865], [3.398, 2.491, 16.385], [3.637, 6.014, 15.674], [4.358, 6.016, 17.916], [6.866, 9.371, 17.896], [2.326, 7.607, 16.214], [2.193, 2.824, 15.024], [1.824, 5.373, 14.638], [3.326, 9.496, 15.838], [8.543, 6.206, 15.883], [8.699, 7.925, 12.56], [5.035, 7.903, 15.449], [9.049, 4.714, 13.118], [4.36, 9.326, 17.945]]}, "structure_after_r2SCAN": {"cell_angstrom": [10.5, 10.5, 29.0], "elements": "Si Si O O Si O Si O O O O O Si O O O Si O O O O Si O O Si O O O O O Si O O O O O O Si O O Si O O O Si O O O O O O Si O Si O O O Si O Si Si O Si Si Si Si Si O Si O Si O O O O Hf O Hf O O Hf O O Hf Hf Hf O Hf Hf O Hf O O O O O O O O Hf Hf O O O Hf Hf O Hf O O O O O Hf O O Hf Hf O O O Hf O O O O O Hf O O O Hf Hf O O O O Hf Hf Hf O O O O O O Dy O O O O Dy Ti Dy O O O O O Dy Dy Dy O Ti O", "tags": "111011001010100101001111001110011000111011100111001000000111101000000110222122221111121121111222212122212212221121122211112111211122212211212121111111111111111111111", "positions_angstrom": [[0.497, 8.596, 10.525], [1.356, 4.068, 14.211], [9.628, 7.756, 9.998], [8.092, 8.083, 7.849], [9.319, 2.564, 9.437], [7.754, 7.63, 14.234], [3.524, 4.917, 7.875], [3.116, 3.634, 6.93], [1.66, 9.245, 9.678], [4.098, 6.416, 5.383], [4.179, 3.228, 11.475], [0.769, 2.7, 5.954], [0.308, 10.491, 14.185], [2.774, 8.664, 6.353], [2.64, 6.227, 7.516], [7.962, 1.653, 9.453], [5.498, 5.743, 6.015], [8.816, 3.835, 10.489], [1.29, 6.825, 5.427], [4.812, 10.078, 5.947], [4.004, 8.525, 10.668], [4.532, 4.625, 10.709], [0.928, 7.655, 11.701], [3.429, 0.574, 10.842], [6.309, 0.128, 6.141], [5.06, 5.32, 7.522], [5.938, 7.782, 12.456], [4.289, 5.957, 11.618], [3.541, 4.71, 9.466], [6.863, 2.955, 7.584], [2.055, 2.389, 6.91], [5.346, 1.859, 9.605], [2.024, 5.824, 17.278], [10.346, 6.828, 7.768], [1.585, 2.335, 8.468], [8.13, 5.674, 8.862], [10.494, 0.771, 15.588], [6.797, 0.673, 13.109], [5.58, 1.194, 12.196], [6.619, 6.899, 5.959], [9.592, 0.705, 11.701], [10.117, 1.746, 10.598], [8.091, 5.922, 11.543], [3.594, 10.123, 8.382], [2.75, 7.057, 6.122], [0.44, 3.848, 12.877], [6.136, 4.583, 10.322], [6.179, 9.848, 13.911], [6.418, 1.572, 5.382], [9.166, 7.465, 5.527], [8.027, 0.246, 12.072], [3.431, 10.082, 6.776], [10.021, 4.987, 6.017], [7.791, 7.989, 6.242], [2.642, 0.963, 6.412], [6.151, 4.342, 5.408], [6.517, 0.387, 7.726], [4.364, 7.558, 11.934], [10.071, 9.763, 11.172], [3.199, 9.765, 9.886], [4.581, 1.712, 11.022], [9.66, 3.036, 7.937], [7.677, 5.015, 10.264], [9.029, 7.041, 8.688], [10.364, 6.546, 6.157], [6.956, 3.012, 5.951], [6.589, 1.735, 8.612], [8.534, 3.008, 5.555], [9.867, 3.431, 6.362], [10.29, 1.141, 13.11], [6.303, 8.23, 14.008], [7.341, 9.453, 5.689], [6.453, 7.752, 23.038], [8.846, 9.5, 21.03], [3.646, 0.751, 22.985], [5.952, 4.31, 17.612], [6.124, 2.501, 21.227], [10.263, 0.747, 21.516], [6.453, 0.752, 23.038], [3.596, 9.502, 21.028], [1.09, 7.877, 17.202], [10.809, 4.063, 15.498], [2.283, 7.81, 18.962], [3.308, 2.504, 19.0], [0.754, 4.243, 17.657], [7.597, 9.5, 22.615], [9.856, 5.716, 17.402], [8.58, 2.523, 18.927], [5.011, 7.751, 21.511], [4.793, 2.527, 17.636], [3.369, 9.556, 18.898], [9.991, 2.496, 17.456], [4.59, 1.076, 15.624], [6.124, 6.0, 21.226], [3.595, 2.502, 21.029], [1.204, 0.748, 23.041], [3.595, 6.004, 21.029], [7.228, 6.031, 17.077], [8.894, 4.252, 22.99], [8.637, 6.019, 18.94], [2.349, 5.998, 22.616], [6.453, 4.252, 23.04], [0.874, 9.5, 21.228], [7.391, 1.608, 14.224], [7.598, 6.0, 22.616], [2.349, 2.499, 22.616], [7.444, 4.263, 19.033], [7.598, 2.5, 22.616], [1.203, 4.249, 23.044], [3.644, 4.251, 22.984], [7.448, 7.714, 19.058], [4.79, 7.809, 19.334], [8.845, 2.502, 21.032], [6.029, 7.81, 17.636], [10.168, 9.46, 17.565], [3.645, 7.751, 22.987], [10.261, 7.749, 21.516], [5.012, 4.252, 21.512], [4.779, 0.684, 19.325], [10.006, 4.21, 19.394], [7.31, 2.538, 17.083], [3.31, 6.014, 18.926], [0.873, 5.999, 21.229], [10.524, 7.447, 15.643], [9.891, 6.296, 13.32], [9.941, 7.672, 19.37], [0.873, 2.499, 21.231], [6.027, 0.741, 17.626], [4.758, 4.359, 19.328], [2.197, 4.203, 19.177], [1.205, 7.749, 23.041], [2.35, 9.498, 22.615], [10.261, 4.248, 21.517], [1.846, 10.011, 14.131], [8.894, 7.751, 22.991], [8.895, 0.75, 22.989], [7.454, 0.806, 19.055], [8.672, 9.439, 18.891], [5.013, 0.752, 21.513], [0.704, 0.715, 17.639], [6.124, 9.502, 21.225], [9.971, 0.77, 19.35], [8.845, 6.003, 21.031], [2.184, 0.807, 19.151], [2.21, 2.536, 17.147], [2.145, 9.8, 17.149], [1.293, 7.634, 13.831], [9.98, 9.173, 13.766], [4.819, 4.118, 15.721], [8.45, 4.263, 14.065], [3.557, 7.851, 13.311], [8.969, 2.447, 15.341], [3.73, 2.618, 15.816], [3.841, 6.107, 15.286], [4.707, 6.11, 17.419], [7.241, 9.524, 17.301], [2.604, 7.79, 15.796], [2.51, 2.94, 14.468], [2.098, 5.501, 14.14], [3.692, 9.586, 15.208], [8.916, 6.105, 15.405], [8.845, 7.984, 12.311], [5.4, 7.804, 15.297], [9.357, 4.731, 12.605], [4.733, 9.499, 17.343]]}, "notes_on_the_results": {"known_limit": "Where our DFT code holds a lanthanide's 4f shell in the core, it uses pslibrary's PAW files with an added f projector. That projector was set by agreement with VASP, so a repeat in VASP isn't wholly independent. "}, "run_times": ["melt and quench of 2 cells with the learned potential PET-MAD, 64 runs (165 atoms): 1,990 to 5,839 s each on 4 vCPUs (AMD EPYC, Intel Xeon).", "r²SCAN relaxation in our DFT code, 128 runs (165 atoms): 114 to 1,464 s each on 16 vCPUs (AMD EPYC, Intel Xeon).", "HSE06 single point in our DFT code, 4 runs (165 atoms): 517 to 882 s each on 16 vCPUs (AMD EPYC)."]}